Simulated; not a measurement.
{"formula": "CrPd8", "space_group": "I4/mmm", "property": "magnetic moments under pressure", "method": {"name": "r²SCAN, from cells of slightly less and more volume with the shape and atoms relaxed, at 0 K", "program": "dft", "known_error": "In our tests of r²SCAN on three strongly magnetic metals, the net moment's fall with pressure was within 12% of the measured one in two of them, but three times too small in YFe₂, and in 29 crystals whose d ln m/d ln V was 1 or more, another meta-GGA found no magnetic order in half, and typically differed by a factor of two in the rest."}, "notes": ["The remaining notes are on the crystal's structure and ground state.", "r²SCAN can give a metal moments that are too large, or that the real one lacks, and can choose the wrong order."], "structure": {"cell": {"a": 8.266, "c": 3.898}, "sites": [["Cr", "2a", 0, 0, 0], ["Pd", "8h", 0.3356, 0.3356, 0], ["Pd", "8i", 0.3302, 0, 0]], "relaxed_in": "r²SCAN", "starting_structure": "a calculated one, made by putting other elements into a structure from the Materials Project or the Crystallography Open Database and relaxing it with the learned potential PET-OMat"}, "values": {"log_moment_slope_with_log_volume": 0.81, "hydrostatic_bulk_modulus_GPa": 178}, "ground_state": {"method": "r²SCAN", "program": "dft", "energy_above_hull_meV_per_atom": 0, "magnetic_order": "antiferromagnetic"}, "notes_on_the_results": {"notes": ["With 2% less and more volume (steps of 0.02 in ln V), and the shape and atoms relaxed, in the same magnetic order, the pressure changes by +3.75 and −3.36 GPa, which is a bulk modulus of 178 GPa. Each 1% of volume changes a by 0.32% and c by 0.37%.", "The integral of the spin density's size, which is 0.44 μB per atom, changes by −1.64% when squeezed and by +1.59% when stretched, so d ln m/d ln V is 0.81."]}, "run_times": {"this_property": ["r²SCAN relaxation in a fixed cell, 9 runs (18 atoms, 324 k-points, spin-polarised): from 58 s to 1.8 min (both of those: 3 steps) on 16 vCPUs, summing to 13 min."]}}